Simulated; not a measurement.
{"formula": "TiSnSe2", "space_group": "R-3m", "property": "orbital make-up of the electronic states", "method": {"name": "r²SCAN, with Löwdin's projections of the states", "program": "our DFT code", "known_error": "In our tests on 61 crystals, our DFT code and VASP agreed within 0.05 eV on a centre and 1 point on a share nine times in ten, but another choice of orbitals often changes a share by 10 to 60% of itself, and typically moves a centre by 0.1 eV, or by 0.3 for an early metal's d and 0.7 for a metal's p."}, "notes": ["Our DFT code projects the states on free atoms' orbitals, made orthogonal by Löwdin's method, and our own script averages over energy, so counts and shares are approximate.", "A shell's centre is the mean energy of the middle 80% of its filled states, over all its element's atoms, and its marks are the means around their 10% and 90% points. Its count includes its share of the bonds, so a formally empty shell has one too.", "Energies are from the Fermi level, and states are counted down to −17 eV. A shell may have gaps between its marks, so its centre is a mean and needn't be a level. Weight in a distant band can pull a mark far out, and the centre too.", "Densities of states are of both spins, and are converged to about 5%, except beside narrow peaks and in dips. Those at the Fermi level are averaged over about 0.1 eV, so beside a steep edge they take in its tail.", "The rest of the states lies in shells that aren't named, such as most elements' outer s, or in no orbital, as between the atoms. Most metals' empty p shells aren't projected on, so their neighbours' counts and shares take in part of that weight.", "These states are calculated without spin–orbit coupling, which would split Se 4p and Sn 5p.", "The remaining notes are on the crystal's structure and ground state.", "Without a U, r²SCAN can turn an insulating sulfide or selenide with moments into a metal, as r²SCAN did GaV₄S₈ in our tests, though most such metals had no gap in HSE06 either."], "caution": "The crystal's structure or ground state is in some doubt; see the notes after the results.", "values": {"filled_shells": {"Ti 3d": {"electrons_per_atom": 2.8, "centre_eV": -2.88, "lower_mark_eV": null, "upper_mark_eV": -0.3}, "Sn 5s": {"electrons_per_atom": 1.8, "centre_eV": -6.52, "lower_mark_eV": -8.7, "upper_mark_eV": -2.0}, "Sn 5p": {"electrons_per_atom": 2.0, "centre_eV": -2.93, "lower_mark_eV": null, "upper_mark_eV": -0.5}, "Se 4p": {"electrons_per_atom": 4.5, "centre_eV": -3.65, "lower_mark_eV": -5.6, "upper_mark_eV": -1.9}}, "states_at_the_fermi_level_per_eV_per_atom": 0.47, "mean_states_per_eV_per_atom_in_ranges_from_the_fermi_level": {"−1.5 to 0 eV": 0.31, "−0.3 to 0 eV": 0.48, "0 to 0.3 eV": 0.55, "0 to 1.5 eV": 0.85}, "shares_at_the_fermi_level_percent": {"Ti 3d": 61, "Sn 5p": 22, "Se 4p": 9, "Sn 5s": 4, "the rest": 4}, "states_at_the_fermi_level_per_eV_per_atom_of_its_element": {"Ti 3d": 1.15, "Sn 5s": 0.067, "Sn 5p": 0.42, "Se 4p": 0.089}}, "structure": {"cell": {"a": 3.531, "c": 26.896}, "sites": [["Ti", "3a", 0, 0, 0], ["Sn", "3b", 0, 0, 0.5], ["Se", "6c", 0, 0, 0.3905]], "relaxed_in": "r²SCAN", "starting_structure": "a calculated one from the Alexandria database"}, "ground_state": {"method": "r²SCAN", "program": "our DFT code", "energy_above_hull_meV_per_atom": 71, "magnetic_order": "antiferromagnetic", "kind_of_order_is_decided_in_this_method": false}, "notes_on_the_results": {"notes": ["Part of Ti 3d lies far down, among the s bands, which pull its lower mark down to −7.2 eV, so that isn't given as a value.", "Part of Sn 5p lies far down, among the s bands, which pull its lower mark down to −8.5 eV, so that isn't given as a value.", "Within 1.5 eV of the Fermi level the density of states, per eV and atom and averaged over about 0.1 eV, is highest (1.19) at +1.20 eV. Within 1.5 eV of the Fermi level it is lowest (0.20) at −0.80 eV.", "The remaining notes are on the crystal's structure and ground state.", "The magnetic order is undecided, since the lowest states are too close to rank with confidence. DFT often gives a metal weak moments that the real one lacks, so this one's may not be real."]}, "run_times": {"this_property": ["Our DFT code, r²SCAN single point with density of states (8 atoms, 12×12×12 k-mesh, 21×21×21 k-mesh for the density of states, spin-polarised): 2.7 min on 16 vCPUs (AMD EPYC)."]}}